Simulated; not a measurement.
{"formula": "CsPuCl4", "space_group": "P2_1/c", "property": "relaxed structure and formation energy", "method": {"name": "r²SCAN+rVV10", "program": "dft", "known_error": "On compounds of Pa to Cm in our tests, with or without rVV10, it missed over 50 measured formation enthalpies by 0.07 to 0.08 eV per atom and 147 volumes by 2.2% on average."}, "notes": ["A learned potential took the relaxation's first steps, and DFT finished it. No distortion of lower symmetry was looked for, except any that an order of spins or orbitals brings, so the crystal may be unstable against one.", "The values with spin–orbit coupling rest on a further run, with no atom moved and the spins started along c. All the others leave it out. With Pa to Cm we haven't tested the coupling's effect on the formation energy against measurement, and it can differ much between functionals and between programs.", "The hull is built from a list of measured and predicted phases of these elements, in the same method. Most of those were relaxed by a learned potential and then loosely by DFT, which in a few left the potential's cell as it was.", "In our tests the cohesive energies of Th to Cm missed by up to 1 eV per atom.", "The density takes Pu's mass number as 244.", "A label such as Cl1 counts that element's sites, in the structure's order.", "The formation energy is relative to bcc Cs, distorted δ-Pu (not its usual form, antiferromagnetic in r²SCAN+rVV10, unlike the real metal) and Cl₂ molecules.", "Our list of phases has no other structure of this formula, so none was compared.", "A partly filled 5f shell has several states in r²SCAN, and a calculation can end in one that is up to 0.1 eV per atom above the lowest, with another gap and another ranking of the magnetic orders.", "The moments on plutonium are the spins alone, without the orbital moment, which opposes the spin and is usually as large or larger. The real moments on plutonium, and their order, may be quite different, or they may vanish. With five 5f electrons plutonium's real moment is about 1 μB at most, and with six it is zero, so a larger spin here doesn't mean a larger real moment.", "Plutonium has no stable isotope, so this crystal is radioactive.", "With spin–orbit coupling a gap in r²SCAN+rVV10 is usually too narrow, so it needn't be nearer the real one than the gap without.", "r²SCAN+rVV10 can choose the wrong magnetic order, or give one to a crystal that really has none."], "caution": "Some of these results are doubtful; see the notes after them.", "structure": {"cell": {"a": 8.285, "b": 7.479, "c": 6.47, "beta": 85.61}, "sites": [["Cs", "2a", 0, 0, 0], ["Pu", "2d", 0.5, 0, 0.5], ["Cl", "4e", 0.1953, 0.0987, 0.4718], ["Cl", "4e", 0.3997, 0.6658, 0.3667]], "relaxed_in": "r²SCAN+rVV10", "before_relaxation": {"source": "a calculated one from the Alexandria database", "space_group": "P2_1/c", "cell": {"a": 8.325, "b": 7.39, "c": 7.185, "beta": 92.7}, "sites": [["Cs", "2a", 0, 0, 0], ["Pu", "2d", 0.5, 0, 0.5], ["Cl", "4e", 0.1947, 0.0956, 0.4395], ["Cl", "4e", 0.4138, 0.6807, 0.3169]]}}, "values": {"formation_energy_eV_per_atom": -2.432, "energy_above_hull_meV_per_atom": 50, "cohesive_energy_eV_per_atom": 4.05, "band_gap_eV": 0.92, "gap_is_direct": true, "least_direct_gap_eV": 0.92, "density_g_per_cm3": 4.31, "volume_Å3_per_atom": 33.31, "magnetic_order": "ferromagnetic", "kind_of_order_is_decided_in_this_method": false, "net_moment_μB_per_formula_unit": 5.0, "formation_energy_with_spin_orbit_eV_per_atom": -2.413, "band_gap_with_spin_orbit_eV": 0.72, "dimensions_of_bonding": 3, "is_polar": false, "nearest_neighbours_Å": {"Pu–Cl": 2.65, "Cs–Cl": 3.41}, "neighbours": {"Cs": "8 Cl at 3.41 to 3.74 Å", "Pu": "6 Cl (2 at 2.65, 2 at 2.75 and 2 at 2.79 Å) [PuCl₆ octahedron, angles 78 to 102°]", "Cl1": "1 Pu at 2.65 Å and 3 Cs (1 at 3.41, 1 at 3.64 and 1 at 3.74 Å)", "Cl2": "2 Pu at 2.75 and 2.79 Å (126° apart) and 1 Cs at 3.58 Å"}, "lowest_mixture_of_other_formulas": [{"formula": "Cs3PuCl6", "space_group": "C2/c", "share_of_atoms": 0.556, "formation_energy_eV_per_atom": -2.456, "structure_is_by_analogy": true}, {"formula": "PuCl3", "space_group": "P6_3/m", "share_of_atoms": 0.444, "formation_energy_eV_per_atom": -2.514, "structure_is_from": "the Materials Project"}], "energy_above_that_mixture_meV_per_atom": 50}, "notes_on_the_results": {"notes": ["Through its 6 Cl, Pu shares corners with 4 Pu (Pu–Cl–Pu 126°). That count leaves out Cs.", "The magnetic order is undecided, since the lowest states are too close to rank with confidence.", "The band gap is direct, at Γ. Both edges of the gap belong to the majority spin. The conduction bands are as low at the zone-boundary point k = (0.5, 0, 0), to within 0.01 eV. r²SCAN puts the filled 5f levels of plutonium too high and the empty ones too low, so the real gap may be much wider than r²SCAN's, as it was by 1.5 to 2 eV in our tests of three dioxides. Here k is in the reciprocal axes of the conventional cell."]}, "run_times": {"relaxation_and_ground_state": ["The learned potential PET-OMat, first guess at the structure, which DFT may not use (12 atoms): 8 s on 4 vCPUs (Intel Xeon).", "r²SCAN+rVV10 single point (12 atoms, 24 k-points, spin-polarised): 3.4 min on 4 vCPUs (Intel Xeon).", "r²SCAN+rVV10 single point, 22 runs (spin-polarised): from 20 s (12 atoms, 48 k-points, light settings) to 3.6 min (48 atoms, 12 k-points, light settings) on 16 vCPUs, summing to 24 min.", "r²SCAN+rVV10 relaxation, 2 runs (12 atoms, 48 k-points, spin-polarised): 49 s (2 steps) and 8.2 min (14 steps) on 16 vCPUs.", "r²SCAN+rVV10 single point with band energies, 3 runs (12 atoms, spin-polarised): from 49 s (36 k-points, bands at 16 k-points) to 2.3 min (96 k-points, bands at 115 k-points) on 16 vCPUs (Intel Xeon), summing to 4.5 min.", "r²SCAN+rVV10+SOC single point with band energies, 2 runs (12 atoms, 36 k-points): 9.0 min (bands at 16 k-points) and 15 min (with a search for the band edges over many further k-points) on 16 vCPUs (Intel Xeon).", "Together these used 17 vCPU-hours."]}}